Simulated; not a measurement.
{"what": "The passage of one Re atom through monolayer 1H-WSe₂ with two Se vacancies, one in each face and as close as they can be.", "series": ["Metals through monolayer 1H-WSe₂ with two Se vacancies, one in each face and as close as they can be (the metal changes)", "Re through openings in monolayer 1H-WSe₂ (the opening changes)", "Re through sheets with two chalcogen vacancies, one in each face and as close as they can be (the sheet changes)"], "method": "Plane-wave PAW DFT in our DFT code, with a smooth cutoff about 450 eV, Gaussian smearing of 0.01 eV, a dipole correction and a search for lower electronic states at each minimum and top. Structures, and every value that names no other method, are from r²SCAN+rVV10 on Γ alone, at its own lattice constant. The values of HSE06+rVV10, rev-vdW-DF2, RPBE are single points at those structures, and not their own minima or saddles. HSE06's rVV10 has our DFT code's own fitted damping. RPBE has no dispersion. Each value under energies includes the change that r²SCAN+rVV10 gave on a Γ-centred 3×3 k-mesh. The periodic cell is neutral, with one guest, and the sheet free-standing, with no substrate, metal film or field. Energies are static, with no zero-point or thermal terms, and with collinear spin and no spin–orbit coupling.", "search": "The learned potential PET-MAD-S 1.6 proposed the structures: it dropped the atom on up to ten spots of each face (or of one, where they're alike) and put it at 16 random places in the sheet, all within 2.5 Å of the defect's middle, and relaxed 10 ways through, of which 2 had their minima relaxed in DFT. The minima and tops given here were then relaxed in r²SCAN+rVV10, with every atom free and the cell fixed, the tops by a climbing elastic band. The atom was also dropped into the widest channel in r²SCAN+rVV10 itself. The path is the lowest over all those hops, which may be joined through copies by symmetry. Hops that looked far lower than the highest weren't climbed. No search was made for a path on which one of the sheet's atoms goes on in the guest's place, so a lower route may exist. Bands were split at their relaxed dips, which then count as stops.", "lab_check": "The barriers are unchecked, as we found no measured one for a metal's passage through a known opening. Against related measurements, mostly on supported sheets or bulk crystals, r²SCAN+rVV10 missed two of our marks. Taking a top under the free atom's energy plus 0.3 eV as passable, it gave 4 of 5 reported outcomes (3 of them inferred with DFT's help), but not the only one that was blocked, Au at bilayer silica. For K on graphene it gave a binding 46% (0.46 eV) stronger, and a height just over 7% lower, than those on graphite, against marks of 25% and 7%. It met our marks on 6 bond lengths in graphene's holes (1.2% off on average; 4 are EXAFS fits of N-doped carbon powders) and on adatoms' sites and magnetism (5 of 6 right, but not Co's site).", "known_errors": "The search can miss a lower path or minimum. A second one, with other random starts and twice the effort, moved 5 of 58 random cases' barriers by over 0.1 eV: one down by 0.4 eV (53%), and four up by 8 to 14%. Another learned potential led DFT to a barrier over 0.1 eV lower in 2 of 27 (by 4 to 5%), and to such a deeper minimum in 1 of 28 (by 7% of its binding). Cells about twice as large moved 10 barriers by 0.05 eV on average (1.5% of their mean, but 45% of the smallest), and their binding energies by up to 7%, though the cases that depend most on the k-mesh weren't among them. In 4 cases VASP, on the same structures, differed by up to 0.02 eV in the barrier (at most 8%) and up to 0.13 eV in the binding energy (29% of that one).", "definitions": "A minimum counts if the guest has pulled none of the sheet's atoms from its place and lies within 3.3 Å of the defect's axis, or else only where no other was found. A landing is the lowest such one that an atom dropped from that side relaxed into, which can lie within the sheet, or at which the proposed paths stopped at over 2.2 Å from the middle on that side, if the way from there has the same top. A barrier is the path's top over that landing, so it leaves out the energy to get away again afterwards. The binding energy is the free atom's and the empty sheet's, less that of the deepest minimum that counts, which needn't lie on the path. A height is over the sheet's middle plane, as that lies about the atom. The solid metal is hcp Re. Where the atom slides on from such a landing, over humps of under 0.1 eV, to a minimum that still lies over 0.2 Å on its side, that is the landing instead.", "empty_sheet": {"cell": "W27Se52", "unstrained_lattice_constant_A": 3.299, "faces_are_alike": true, "widest_straight_channel_radius_to_the_nuclei_A": 1.79, "cell_moment_muB": {"r²SCAN+rVV10": 0.0, "HSE06+rVV10": 0.0, "rev-vdW-DF2": 0.0, "RPBE": 0.0}, "highest_filled_and_lowest_empty_level_from_the_upper_vacuum_eV": {"r²SCAN+rVV10": [-5.39, -4.09], "HSE06+rVV10": [-5.62, -3.93]}, "about": "This is the lowest form that was found from starts near the plain cut. One whose atoms have hopped to other sites could be lower.", "largest_move_as_the_opening_relaxed_A": 0.29}, "free_atom_moment_muB": {"r²SCAN+rVV10": 5.0, "HSE06+rVV10": 5.0, "rev-vdW-DF2": 5.0, "RPBE": 5.0}, "outcome": "From above the atom can stop at a height of 1.4 Å, but a way that never rises more than 0.1 eV above that leads on to a minimum that is 0.19 eV lower, in r²SCAN+rVV10 on the coarser k-mesh. So that minimum is taken as the landing.", "energies": {"barrier_from_above_eV": {"r²SCAN+rVV10": 1.33, "HSE06+rVV10": 1.3, "rev-vdW-DF2": 1.28, "RPBE": 1.41}, "binding_energy_eV": {"r²SCAN+rVV10": 4.57, "HSE06+rVV10": 4.38, "rev-vdW-DF2": 4.68, "RPBE": 3.5}, "top_over_the_free_atom_eV": {"r²SCAN+rVV10": -3.24, "HSE06+rVV10": -3.08, "rev-vdW-DF2": -3.41, "RPBE": -2.08}, "deepest_minimum_over_the_solid_metal_eV": {"r²SCAN+rVV10": 3.39}, "top_over_the_solid_metal_eV": {"r²SCAN+rVV10": 4.72}}, "agreement": {"barrier_from_above": "The 4 functionals span 0.13 eV (10% of r²SCAN+rVV10's value), and agree on the sign.", "binding_energy": "The 4 functionals span 1.18 eV (26% of r²SCAN+rVV10's value), and agree on the sign.", "top_over_the_free_atom": "The 4 functionals span 1.33 eV (41% of r²SCAN+rVV10's value), and agree on the sign."}, "rates": {"about": "log₁₀ of the passages a second of an atom at the upper landing, by Arrhenius's law with an assumed, and not calculated, attempt frequency of 10¹³ per second. It leaves out getting away on the far side, and the atom's leaving by easier ways.", "at_100_C": {"r²SCAN+rVV10": -5.0, "HSE06+rVV10": -4.6, "rev-vdW-DF2": -4.3, "RPBE": -6.0, "spread_in_decades": 1.8}, "at_400_C": {"r²SCAN+rVV10": 3.0, "HSE06+rVV10": 3.3, "rev-vdW-DF2": 3.4, "RPBE": 2.4, "spread_in_decades": 1.0}}, "landing_from_above": {"height_A": 1.31, "nearest_neighbours_A": {"W": [2.38, 2.38, 2.5], "Se": [2.78, 2.78]}, "guest_hirshfeld_moment_muB": 0.47, "guest_bader_charge_e": -0.28, "sheet_bonds_opened": ["W–W from 2.80 to 3.84 Å"], "largest_move_of_a_sheet_atom_A": 0.52, "cell_moment_muB": {"r²SCAN+rVV10": 1.0, "HSE06+rVV10": 1.0, "rev-vdW-DF2": 1.0, "RPBE": 1.0}, "highest_filled_and_lowest_empty_level_from_the_upper_vacuum_eV": {"r²SCAN+rVV10": [-4.59, -4.08], "HSE06+rVV10": [-4.83, -3.92]}}, "top_of_the_path": {"height_A": 0.1, "nearest_neighbours_A": {"W": [2.27, 2.27, 2.64, 2.8], "Se": [2.82, 2.83]}, "guest_hirshfeld_moment_muB": 0.41, "guest_bader_charge_e": -0.37, "sheet_bonds_opened": ["W–W from 2.80 to 4.51 Å"], "largest_move_of_a_sheet_atom_A": 0.85, "cell_moment_muB": {"r²SCAN+rVV10": 1.0, "HSE06+rVV10": 1.0, "rev-vdW-DF2": 1.0, "RPBE": 1.0}, "highest_filled_and_lowest_empty_level_from_the_upper_vacuum_eV": {"r²SCAN+rVV10": [-4.62, -4.41], "HSE06+rVV10": [-4.87, -4.31]}, "energy_of_bending_the_sheet_alone_eV": 4.48}, "path": {"about": "From above to below, in r²SCAN+rVV10, without the finer mesh. Energies count from the landing from above, and the images' include the smearing's entropy.", "steps": [{"minimum_eV": 0.0, "height_A": 1.31, "nearest_neighbours_A": {"W": [2.38, 2.38, 2.5], "Se": [2.78, 2.78]}}, {"hop": "climbed", "top_eV": 1.35, "images_height_A": [1.41, 1.03, 0.1, 0.0], "images_eV": [0.1, 0.28, 1.35, 1.18], "images_cell_moment_muB": [1.0, 1.0, 1.0, 1.0]}, {"minimum_eV": 1.18, "height_A": 0.0, "nearest_neighbours_A": {"W": [2.31, 2.32, 2.7, 2.73], "Se": [2.75, 2.75, 2.76, 2.76]}}, {"hop": "a copy of another by symmetry", "top_eV": 1.35, "images_height_A": [-0.0, -0.1, -1.03, -1.41], "images_eV": [1.18, 1.35, 0.28, 0.1], "images_cell_moment_muB": [1.0, 1.0, 1.0, 1.0]}, {"minimum_eV": 0.0, "height_A": -1.31, "nearest_neighbours_A": {"W": [2.38, 2.38, 2.5], "Se": [2.78, 2.78]}}], "crosses_this_far_from_the_axis_A": 1.2, "higher_paths_tops_eV": [1.59]}, "structures": {"about": "Cartesian positions in Å, from r²SCAN+rVV10, of the guest and of 24 of the sheet's atoms about its way.", "cell": [[14.846, 8.572, 0.0], [-14.846, 8.572, 0.0], [0.0, 0.0, 17.0]], "empty": ["W 3.25 -1.87 0.00", "W 1.40 0.81 0.00", "Se 3.16 0.02 1.65", "Se 3.16 0.02 -1.65", "W 4.89 0.95 0.00", "W -1.40 0.81 0.00", "W -3.27 3.76 0.00", "Se -1.59 2.73 1.65", "Se -1.59 2.73 -1.65", "W 0.00 3.75 0.00", "Se 1.59 2.73 1.65", "Se 1.59 2.73 -1.65", "Se 0.00 5.68 1.66", "Se 0.00 5.68 -1.66", "W 3.27 3.76 0.00", "W -3.25 -1.87 0.00", "Se -1.56 -2.74 1.65", "Se -1.56 -2.74 -1.65", "W 0.00 -1.62 0.00", "Se 1.56 -2.74 1.65", "Se 1.56 -2.74 -1.65", "W -4.89 0.95 0.00", "Se -3.16 0.02 1.65", "Se -3.16 0.02 -1.65"], "landing_from_above": ["Re 0.00 0.54 1.34", "W 3.37 -1.84 0.01", "W 1.92 0.82 -0.04", "Se 3.44 -0.01 1.71", "Se 3.42 -0.08 -1.82", "W 5.01 0.92 -0.05", "W -1.92 0.82 -0.04", "W -3.30 3.76 -0.01", "Se -1.66 2.75 1.69", "Se -1.63 2.76 -1.64", "W 0.00 3.80 0.04", "Se 1.66 2.75 1.69", "Se 1.63 2.76 -1.64", "Se 0.00 5.70 1.71", "Se 0.00 5.68 -1.65", "W 3.30 3.76 -0.01", "W -3.37 -1.84 0.01", "Se -1.66 -2.75 1.73", "Se -1.59 -2.68 -1.57", "W 0.00 -1.68 0.20", "Se 1.66 -2.75 1.73", "Se 1.59 -2.68 -1.57", "W -5.01 0.92 -0.05", "Se -3.44 -0.01 1.71", "Se -3.42 -0.08 -1.82"], "top_of_the_path": ["Re 0.00 1.05 0.11", "W 3.40 -1.84 0.00", "W 2.26 0.82 0.00", "Se 3.58 -0.09 1.83", "Se 3.56 -0.09 -1.84", "W 5.10 0.90 0.00", "W -2.26 0.82 0.00", "W -3.31 3.78 0.00", "Se -1.66 2.72 1.67", "Se -1.67 2.73 -1.64", "W 0.00 3.85 0.00", "Se 1.66 2.71 1.67", "Se 1.66 2.72 -1.64", "Se 0.00 5.70 1.70", "Se 0.00 5.70 -1.70", "W 3.31 3.78 0.00", "W -3.40 -1.84 0.00", "Se -1.61 -2.66 1.63", "Se -1.61 -2.65 -1.62", "W 0.00 -1.59 0.01", "Se 1.61 -2.66 1.63", "Se 1.61 -2.65 -1.62", "W -5.10 0.89 0.00", "Se -3.58 -0.09 1.83", "Se -3.56 -0.09 -1.84"]}, "run_times": ["relaxation with r²SCAN+rVV10 in our DFT code (3 atoms): 8 s on 8 vCPUs (AMD EPYC).", "starting structures, relaxed by the learned potential PET-MAD-S 1.6 (79 atoms): 44 s on 4 vCPUs (AMD EPYC).", "r²SCAN+rVV10 relaxations in our DFT code, with searches for lower electronic states, 20 runs (79 to 80 atoms): 139 to 789 s each on 16 vCPUs (AMD EPYC).", "a search for resting places and paths, by the learned potential PET-MAD-S 1.6 (80 atoms): 655 s on 8 vCPUs (Intel Xeon).", "r²SCAN+rVV10 climbing elastic band in our DFT code, with a search for lower electronic states at its top, 4 runs (80 atoms): 1,344 to 2,489 s each on 16 vCPUs (AMD EPYC, AMD EPYC 9755, Intel Xeon).", "single points in our DFT code, with searches for lower electronic states, by r²SCAN+rVV10, rev-vdW-DF2, RPBE, 4 runs (1 to 80 atoms): 41 to 722 s each on 16 vCPUs (AMD EPYC).", "HSE06+rVV10 single point in our DFT code, started from r²SCAN+rVV10's, with searches for lower electronic states, 4 runs (1 to 80 atoms): 19 to 57 s each on one H200.", "single points in our DFT code, with searches for lower electronic states, by r²SCAN+rVV10 (79 atoms): 390 s on 16 vCPUs (Intel Xeon).", "r²SCAN+rVV10 relaxation of the solid metal in our DFT code (2 atoms): 11 s on 8 vCPUs (AMD EPYC)."]}